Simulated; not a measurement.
{"material": "amorphous Zn₆₆Hf₁₇Sn₁₇ oxide", "family": "amorphous oxide semiconductors", "design": {"base": "Zn", "second": "Sn", "second_percent": 17, "third": "Hf", "third_percent": 17, "fourth": null, "fourth_percent": 0}, "nominal_atomic_percent": {"Hf": 7.26, "O": 57.26, "Sn": 7.26, "Zn": 28.21}, "method": "One cell of this glass, which learned potentials quenched from the melt and DFT then relaxed. One cell's values scatter about the glass's. Springs kept the hot anions from pairing. So fast a quench leaves more disorder than a real glass has, and the composition may really crystallise or unmix. VASP then calculated the cells in r²SCAN+rVV10 at one k-point, without spin. A cell counts as relaxed if no force is over 0.15 eV/Å. A learned potential proposes how the ions follow a strain or a field, and directions in which it slides are pinned. That can leave one cell's modulus a fifth too high. The moduli are Voigt's averages, an upper bound. Neighbours are counted within 1.32 times the cation's usual distance to its three nearest anions, and their means are over the cations. The mean bond length averages each kind of bond's median. The formation energy is from the elements' crystals and molecules, whose runs had their own cutoff and k-meshes, with no correction. The electrons' responses are plain r²SCAN's. ε∞ is from our DFT code, by perturbation theory on a 3×3×3 mesh, with the cells as VASP had relaxed them. The ions' part of κ is VASP's, with Born charges from a finite field at one k-point. The spectrum is VASP's, of independent electrons on a 3×3×3 mesh, with the empty bands raised by HSE06's shift. Tauc's line is fitted where α is 30,000 to 200,000 per cm, and no gap is given where it ends well below the cells' lowest transitions. The index is at 633 nm, from our DFT code's ε∞, with that spectrum's dispersion.", "check_against_measurements": {"summary": "Against measurements on dense films and bulk glasses of oxides and oxynitrides, this method's mean error, and its root-mean-square error in a change, were: density 1% low and 5% (45 cases); Young's modulus 18% low and 21% (29 cases); index 1% high and 3% (34 cases); dielectric constant κ 3% low and 37% (76 cases); Tauc gap 13% low and 23% (31 cases, and 1 with no value). Over amorphous materials of all sorts, they were 1% high and 2% for 50 bond lengths, and 1% high and 13% for 53 coordination numbers. No formation energy or thermal conductivity was compared. Those cases had ε∞ from VASP's finite field at one k-point, so the index and κ with our DFT code's ε∞ haven't been compared with measurements.", "properties": {"density": {"bar": "met", "least_change_taken_as_resolved": "12%"}, "Young's modulus": {"bar": "missed, with an error in a change of 21% (23% among films), against a bar of 11% and 64% for predicting no change", "least_change_taken_as_resolved": "26%"}, "refractive index": {"bar": "missed, with an error in a change of 4.1% among films, against a bar of 3.5% and 19% for predicting no change", "least_change_taken_as_resolved": "7%"}, "dielectric constant κ": {"bar": "missed, with an error in a change of 37% (45% among films), against a bar of 15% and 90% for predicting no change", "least_change_taken_as_resolved": "57%"}, "mean bond length": {"bar": "missed, with an error in a change of 2.7% among films, against a bar of 2% and 22% for predicting no change", "least_change_taken_as_resolved": "4%"}, "mean coordination number": {"bar": "missed, with an error in a change of 13% (15% among films), against a bar of 10% and 69% for predicting no change", "least_change_taken_as_resolved": "17%"}}}, "atoms_in_the_cell": {"Hf": 7, "O": 55, "Sn": 7, "Zn": 27}, "density_g_per_cm3": 6.426, "youngs_modulus_gpa": 100.135, "mean_coordination": 4.707, "mean_bond_length_angstrom": 2.018, "formation_energy_ev_per_atom": -2.054, "static_dielectric_constant": 12.857, "refractive_index": 2.051, "bulk_modulus_gpa": 97.401, "shear_modulus_gpa": 37.683, "electronic_dielectric_constant": 4.037, "hse06_gap_between_levels_at_gamma_ev": 2.902, "failures": [], "structure_from_the_learned_potential": {"cubic_cell_side_angstrom": 10.701, "positions_angstrom": {"Hf": [[0.268, 10.395, 9.346], [6.335, 5.177, 0.006], [2.679, 4.19, 10.267], [3.924, 9.443, 10.395], [7.025, 8.427, 1.401], [7.575, 0.296, 9.878], [8.003, 4.277, 2.478]], "O": [[6.202, 3.788, 1.515], [0.596, 1.559, 4.825], [3.725, 3.042, 8.742], [9.413, 1.23, 10.084], [2.429, 0.083, 9.773], [6.61, 6.44, 1.713], [3.911, 5.722, 3.026], [6.306, 2.869, 6.545], [8.722, 1.89, 7.198], [5.561, 7.434, 4.96], [1.361, 3.828, 6.858], [6.466, 9.217, 3.127], [10.666, 6.99, 10.675], [4.376, 5.573, 10.662], [5.694, 1.218, 3.11], [2.361, 7.931, 5.81], [0.608, 1.231, 8.074], [1.328, 2.784, 10.216], [7.254, 8.655, 7.159], [0.362, 9.419, 3.296], [5.564, 10.503, 5.664], [0.925, 8.811, 8.355], [4.477, 8.761, 8.566], [2.528, 8.034, 0.018], [6.884, 4.796, 4.133], [9.016, 4.773, 6.108], [4.085, 0.3, 1.064], [4.61, 8.325, 1.421], [10.461, 9.798, 6.261], [3.763, 2.797, 4.609], [9.544, 4.277, 8.72], [8.437, 4.781, 0.519], [7.964, 10.647, 1.266], [8.084, 10.638, 4.826], [1.593, 7.315, 2.56], [0.738, 1.477, 2.003], [0.245, 9.943, 0.577], [3.086, 0.366, 6.789], [1.335, 3.994, 3.624], [6.335, 0.61, 8.205], [8.676, 7.896, 5.169], [9.532, 5.397, 3.13], [8.877, 8.055, 1.876], [6.695, 4.198, 8.922], [1.909, 5.239, 1.086], [3.084, 10.223, 3.825], [7.35, 6.843, 9.82], [8.741, 2.447, 2.788], [6.311, 9.393, 10.388], [4.402, 5.238, 6.368], [6.263, 1.757, 10.42], [9.824, 6.731, 7.964], [3.494, 2.945, 1.228], [2.028, 5.49, 8.881], [9.04, 9.645, 8.934]], "Sn": [[3.31, 6.72, 1.392], [6.786, 8.958, 5.145], [9.282, 8.506, 7.26], [5.238, 1.995, 1.369], [7.952, 3.726, 7.386], [9.215, 5.987, 9.813], [0.078, 8.281, 1.57]], "Zn": [[2.527, 1.567, 8.255], [10.419, 2.648, 9.215], [3.036, 4.587, 7.42], [4.04, 0.893, 4.972], [10.684, 5.057, 7.132], [9.643, 9.545, 4.469], [4.667, 10.0, 2.745], [7.112, 1.022, 6.346], [0.683, 5.474, 2.626], [2.034, 8.502, 4.067], [1.426, 0.42, 3.452], [5.567, 2.479, 8.577], [9.763, 0.812, 1.293], [5.705, 6.234, 3.46], [1.866, 9.519, 6.773], [6.328, 8.147, 8.757], [2.171, 1.356, 0.683], [10.596, 2.729, 3.344], [10.306, 1.17, 6.39], [7.561, 0.724, 3.09], [8.546, 6.003, 4.742], [3.18, 3.901, 2.964], [5.303, 3.935, 5.269], [1.896, 3.023, 5.264], [4.787, 10.295, 7.446], [3.932, 6.952, 5.858], [1.461, 7.231, 9.272]]}}, "structure_relaxed_by_dft": {"cubic_cell_side_angstrom": 10.688, "positions_angstrom": {"Hf": [[0.271, 10.412, 9.354], [6.319, 5.174, 0.013], [2.664, 4.181, 10.245], [3.926, 9.427, 10.356], [7.008, 8.405, 1.369], [7.565, 0.295, 9.856], [7.998, 4.251, 2.477]], "O": [[6.195, 3.784, 1.518], [0.603, 1.557, 4.824], [3.719, 3.056, 8.742], [9.411, 1.218, 10.089], [2.425, 0.067, 9.74], [6.605, 6.416, 1.721], [3.905, 5.724, 3.029], [6.3, 2.864, 6.541], [8.702, 1.882, 7.222], [5.578, 7.411, 4.985], [1.379, 3.814, 6.866], [6.464, 9.179, 3.118], [10.653, 6.982, 10.664], [4.359, 5.556, 10.643], [5.675, 1.205, 3.101], [2.34, 7.926, 5.827], [0.602, 1.251, 8.072], [1.311, 2.774, 10.232], [7.27, 8.653, 7.148], [0.366, 9.4, 3.29], [5.56, 10.473, 5.651], [0.859, 8.808, 8.32], [4.446, 8.726, 8.521], [2.531, 8.027, 0.015], [6.89, 4.776, 4.134], [9.04, 4.743, 6.094], [4.089, 0.296, 1.039], [4.626, 8.305, 1.388], [10.447, 9.812, 6.238], [3.775, 2.798, 4.594], [9.525, 4.28, 8.723], [8.423, 4.776, 0.529], [7.934, 10.608, 1.244], [8.075, 10.629, 4.821], [1.595, 7.305, 2.551], [0.747, 1.472, 2.01], [0.251, 9.935, 0.589], [3.076, 0.389, 6.758], [1.336, 3.992, 3.633], [6.308, 0.605, 8.199], [8.692, 7.885, 5.16], [9.525, 5.374, 3.127], [8.856, 8.026, 1.872], [6.693, 4.23, 8.906], [1.905, 5.225, 1.09], [3.091, 10.19, 3.812], [7.331, 6.871, 9.864], [8.743, 2.41, 2.755], [6.284, 9.392, 10.349], [4.42, 5.249, 6.376], [6.277, 1.78, 10.402], [9.772, 6.715, 7.964], [3.492, 2.946, 1.219], [1.995, 5.491, 8.864], [9.025, 9.644, 8.937]], "Sn": [[3.304, 6.709, 1.39], [6.796, 8.94, 5.137], [9.304, 8.511, 7.264], [5.234, 1.989, 1.358], [7.948, 3.73, 7.373], [9.19, 5.989, 9.816], [0.07, 8.268, 1.571]], "Zn": [[2.517, 1.596, 8.218], [10.387, 2.66, 9.228], [3.043, 4.605, 7.412], [4.058, 0.892, 4.945], [0.005, 5.045, 7.163], [9.638, 9.542, 4.456], [4.665, 9.964, 2.722], [7.102, 1.006, 6.345], [0.678, 5.461, 2.617], [2.028, 8.476, 4.071], [1.431, 0.41, 3.455], [5.564, 2.498, 8.564], [9.74, 0.822, 1.32], [5.703, 6.229, 3.469], [1.845, 9.542, 6.756], [6.312, 8.13, 8.719], [2.178, 1.348, 0.691], [10.594, 2.726, 3.341], [10.292, 1.183, 6.387], [7.541, 0.693, 3.077], [8.558, 5.995, 4.747], [3.174, 3.898, 2.954], [5.308, 3.943, 5.259], [1.909, 3.019, 5.264], [4.762, 10.288, 7.427], [3.937, 6.978, 5.88], [1.451, 7.248, 9.253]]}}, "run_times": ["melt and quench on the learned potential PET-MAD-S 1.6, 6 runs (96 to 103 atoms): 2,173 to 4,240 s each on 16 vCPUs (AMD EPYC, Intel Xeon).", "r²SCAN response to a field in our DFT code, 4 runs (96 to 98 atoms): 30 to 33 s each on one H100."]}